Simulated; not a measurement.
{"formula": "Rb2LiAmBr6", "space_group": "Fm-3m", "property": "magnetic ground state among collinear orders", "method": {"name": "r²SCAN+rVV10", "program": "dft", "known_error": "On compounds of Ce, Yb and the actinides in our tests, it told rightly whether a magnet has a net moment or is an antiferromagnet in 29 of 41, and gave moments to 30 of 43 that have no magnetic order."}, "notes": ["The moments are spins alone, and a site's is that within a sphere whose radius is about 0.4 of its atom's shortest bond.", "The values with spin–orbit coupling rest on a further run, with no atom moved and the spins started along c. All the others leave it out.", "Nearly all the compounds of Am from which the hull is built are copies of like elements' compounds, so a missing competing phase is likelier than usual.", "A partly filled 5f shell has several states in r²SCAN, and a calculation can end in one that is up to 0.1 eV per atom above the lowest, with another gap and another ranking of the magnetic orders. In our tests against measurement, r²SCAN bound trivalent americium too weakly, by about 0.8 eV for each Am atom, and tetravalent by 0.4. So it can make americium divalent where it really isn't.", "The moments on americium are the spins alone, without the orbital moment. In trivalent americium, the usual kind, the orbital moment cancels the spin, so americium may really have no moment.", "r²SCAN puts the filled 5f levels of americium too high and the empty ones too low, so the real gap may be much wider than r²SCAN's, as it was by 1.5 to 2 eV in our tests of three dioxides."], "caution": "Some of these results are doubtful; see the notes after them.", "values": {"magnetic_order": "ferromagnetic", "kind_of_order_is_decided_in_this_method": false, "net_moment_μB_per_formula_unit": 6.0, "magnetisation_T": 0.21, "site_moments_μB": {"Am": 5.82}, "with_spin_orbit": {"sizes_of_spin_moments_μB": {"Am": 5.62}, "net_spin_moment_μB_per_formula_unit": 5.84}, "without_it_on_the_same_k_points": {"sizes_of_spin_moments_μB": {"Am": 5.82}, "net_spin_moment_μB_per_formula_unit": 6.0}, "list_of_orders_from_another_structure_or_filling": [{"order": "parallel spins", "energy_meV_per_magnetic_atom": 0}, {"order": "spins opposed in 1/3 of the Am–Am pairs at 7.71 Å", "energy_meV_per_magnetic_atom": 0.6}, {"order": "spins opposed in all of the Am–Am pairs at 7.71 Å", "energy_meV_per_magnetic_atom": 151}]}, "structure": {"cell": {"a": 10.977}, "sites": [["Rb", "8c", 0.25, 0.25, 0.25], ["Li", "4a", 0, 0, 0], ["Am", "4b", 0.5, 0.5, 0.5], ["Br", "24e", 0.2427, 0, 0]], "relaxed_in": "r²SCAN+rVV10", "starting_structure": "a guess, made by putting other elements into another crystal's structure, with its cell estimated from like compounds, by learned potentials and a fit to DFT's volumes"}, "ground_state": {"method": "r²SCAN+rVV10", "program": "dft", "energy_above_hull_meV_per_atom": 44}, "notes_on_the_results": {"notes": ["By their coarse meshes of k-points, the list's energies can be several meV off.", "The runs in the list of orders had another structure, spin state or filling of the orbitals than the ground state, so their energies don't measure the coupling of its spins.", "The magnetic order is undecided, since the lowest states are too close to rank with confidence. One of them has opposed spins and no net moment, and the values are for another.", "This is the lowest state found from ten collinear starts. The list's distances and energies, per Am, are from rougher runs with fewer k-points, on one structure close to the final one. With the two compared states relaxed and with the full k-points, the best other state lies 0.6 meV per Am higher. In the rougher runs, an opposed order at +0.6 meV per Am has a gap in r²SCAN+rVV10 that is 0.07 eV wider than parallel spins'. In the list, the state at +151 is a metal.", "Parallel spins gain 183 meV per Am on leaving the crystal's symmetry, under which the electrons share a degenerate level's orbitals equally. That comes from filling some of those orbitals rather than others, together with the distortion, and mostly from the filling if the atoms hardly move.", "Spin–orbit coupling, which the search of orders leaves out, splits an f shell's levels by itself, so the real crystal may gain nothing by distorting.", "A distortion to a lower symmetry strains the crystal by up to 1.3% and shifts atoms by up to 0.03 Å, which is averaged out in the structure that is given."]}}